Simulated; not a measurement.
{"formula": "MgZn2BeO4", "space_group": "I-42m", "property": "quasiparticle band gap", "method": {"name": "G₀W₀ from r²SCAN with the DFT code's correction for the incomplete basis and the self-energy's off-diagonal terms, without phonons or spin–orbit coupling, but for the values that name the coupling", "program": "The DFT code, with the basis correction and the off-diagonal terms from", "known_error": "In our tests on 8 compounds of Zn, G₀W₀ from r²SCAN with the basis correction and the self-energy's diagonal alone missed 4 measured band gaps by 0.3 eV on average (by 11% in the median) and by 0.6 at worst, and was too wide in 3 and too narrow in 1. It lay from 0.13 eV below to 1.20 eV above the 4 measured optical gaps, which excitons can lower, and differed from them by 18% in the median. Spin–orbit coupling was included in those tests. This record also has the off-diagonal terms, which usually narrow the gaps of Zn's oxides. With them and with spin–orbit coupling, in 3 compounds of Zn, G₀W₀ from r²SCAN missed 3 measured band gaps by 0.2 eV on average (by 9% in the median) and by 0.3 at worst, and was too wide in 2 and too narrow in 1."}, "notes": ["For the gap with spin–orbit coupling, each band edge is moved as the coupling moves it in r²SCAN.", "Excitons absorb light below this gap: by some tens of meV in a covalent semiconductor, by up to several tenths of an eV in an oxide, and by 1 to 4 eV where molecular ions or separate groups, such as NO₂⁻ or VO₄³⁻, hold them."], "structure": {"cell": {"a": 4.387, "c": 8.591}, "sites": [["Mg", "2a", 0, 0, 0], ["Zn", "4d", 0, 0.5, 0.25], ["Be", "2b", 0, 0, 0.5], ["O", "8i", 0.2212, 0.2212, 0.3888]], "relaxed_in": "r²SCAN", "starting_structure": "a calculated one from the Alexandria database"}, "values": {"band_gap_eV": 5.01, "gap_type": "direct", "valence_top_at": "Γ", "conduction_bottom_at": "Γ", "least_direct_gap_eV": 5.01, "numerical_error_eV": 0.25, "quasiparticle_weight_at_valence_top": 0.78, "quasiparticle_weight_at_conduction_bottom": 0.84, "gap_between_the_same_states_in_r²SCAN_eV": 2.77, "gap_between_the_same_states_with_bare_exchange_eV": 12.8, "band_gap_with_spin_orbit_eV": 5.0, "least_direct_gap_with_spin_orbit_eV": 5.0}, "ground_state": {"method": "r²SCAN", "program": "dft", "energy_above_hull_meV_per_atom": 76, "band_gap_eV": 2.77, "magnetic_order": "none"}, "notes_on_the_results": {"notes": ["On 64 k-points, with the screening and the empty bands cut off at 100 eV, G₀W₀'s gap is an unconverged 4.47 eV between the two states that form the edges with the basis correction, but before the bands mix. Extrapolating the mesh, from 32 and 64 points, changes that by 0.00 eV. The DFT code's own correction for the incomplete basis, taken from two further runs on that finer mesh, one without it and one with it and with the program's own choice of bands and screening cutoff, changes it by +0.62 eV. The self-energy's off-diagonal terms, which let the bands mix, are from one more run on that mesh, and change the gap by −0.09 eV. The numerical error is about ±0.25 eV, mostly from the basis. The basis's share of that error isn't measured for this crystal, but is taken as 40% of the correction, and at least 0.25 eV. That of the mixing isn't estimated, and is left out.", "Where r²SCAN mixes Zn's filled 3d levels into the valence top, the off-diagonal terms can undo part of that and raise the top, though no second code has checked by how much.", "The weights Z, the gaps between the same states and any remark on the bands' order are for the states before they mix.", "The compact d levels of Zn converge very slowly with the basis in GW, so where they form a band edge, the gap rests on the DFT code's correction for that basis, and may be off by a few tenths of an eV. Its accuracy isn't established for Zn, where the error may be larger.", "Spin–orbit coupling changes r²SCAN's gap by under 0.02 eV.", "The quasiparticle equation is linearised, but for the off-diagonal terms' effect, which is the difference between its roots with and without them. The weights Z are from the runs without the basis correction.", "The DFT code gives the quasiparticle levels and their correction for the basis, and our own scripts extrapolate them in k-points and interpolate them onto a denser mesh of k-points."]}, "run_times": {"this_property": ["G₀W₀@r²SCAN quasiparticle energies with their ground state, 2 runs (8 atoms, 218 bands, 100 eV screening cutoff): 12 s (32 k-points) and 30 s (4×4×4 k-mesh) on 4 vCPUs (Intel Xeon).", "r²SCAN single point with band energies (8 atoms, 128 k-points, bands at 10 k-points): 10 s on 4 vCPUs (Intel Xeon).", "G₀W₀@r²SCAN quasiparticle energies without the basis correction, with their ground state (8 atoms, 4×4×4 k-mesh, 218 bands, 100 eV screening cutoff): 38 s on 4 vCPUs (Intel Xeon).", "G₀W₀@r²SCAN quasiparticle energies with the basis correction, with their ground state (8 atoms, 4×4×4 k-mesh, 157 bands, 101 eV screening cutoff): 38 s on 4 vCPUs (Intel Xeon).", "G₀W₀@r²SCAN quasiparticle energies with the basis correction and off-diagonal terms, with their ground state (8 atoms, 4×4×4 k-mesh, 157 bands, 101 eV screening cutoff): 47 s on 4 vCPUs (Intel Xeon).", "r²SCAN+SOC single point with band energies (8 atoms, 128 k-points, with a search for the band edges over many further k-points): 10 s on 16 vCPUs (Intel Xeon).", "Together these used 14 vCPU-minutes."]}}